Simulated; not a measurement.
{"step": "CHCHCHC* + O* → CCHCHC* + OH*", "face": "Ru(0001)", "about": "Part of a network of reactions for the thermal atomic layer deposition of Ru on itself. The slab was cut from the crystal at rev-vdW-DF2's lattice (a = 2.711, c = 4.276 Å), and is 6.4 Å thick, with its lowest 50% of atoms held. In rev-vdW-DF2's tests of this slab with Cl, CO and an adatom, a finer k-mesh than the energies' moved an energy of adsorption by up to 0.01 eV (0.5%), a wider cell (where the site was the same) by 0.01 eV (0.6%), and more held layers by 0.07 eV (3.3%), where the percentages are of those energies' mean size.", "method": "Plane-wave PAW DFT in our DFT code. rev-vdW-DF2 made the structures and vibrations, from starts that learned potentials proposed, and r²SCAN+rVV10, optB88-vdW and RPBE are single points on those structures. optB88-vdW is close kin to rev-vdW-DF2, so their agreement shows little, and RPBE has no dispersion, so it binds large fragments too weakly. A star marks what is adsorbed. Each fragment is alone in its cell on a clean face, where a film that grows is crowded and rough. Energies are electronic, with no zero-point energy unless they say so. The slab is Ru64, with its lowest 32 atoms held, in a cell of 1.02 nm² by 22.5 Å, with a dipole correction. Its k-mesh is 2×2 shifted for structures and 3×3 shifted for energies, which are extrapolated from a Gaussian smearing of 0.2 eV. Each energy had a search for lower electronic states. rev-vdW-DF2's also tested for a magnet, and the other methods have spin only where it found one. Wavenumbers are with the slab held still, so by the reduced mass the stretch of a bond to one of its atoms is too low, by up to about half where that atom is much the lighter. Reactants and products are each at their lowest found, and apart, from runs that aren't among those timed here. Atoms count as bonded within 1.22 times the sum of their covalent radii plus 0.1 Å, and hollows of different stacking aren't told apart.", "search": "The learned potential PET-MAD began 18 scans and 40 guesses with the bonds half made, and refined the lowest, which it also tried at 24 other places. Another learned potential climbed from 32 copies of the lowest tops. DFT tried 1 of the lowest paths, and a lower one may exist. Moves between sites and conformers are taken to be faster than the step. One calculator jumped between all these structures, which is the likely cause of any warning on its trajectory's energy.", "known_errors": ["Against 15 barriers of small molecules on Ru, Rh, Ir and NiAl, derived from measurements (three are those of functionals that match molecular beams, one of them RPBE), the mean absolute error was 0.41 eV (46% of the mean size) in rev-vdW-DF2, 0.50 (55%) in r²SCAN+rVV10, 0.35 (39%) in optB88-vdW and 0.16 (18%) in RPBE. On average rev-vdW-DF2 put the 7 from the gas 0.56 eV (77%) too low, the 5 splittings on the surface 0.29 eV (31%) too low and the 3 recombinations 0.28 eV (22%) too high. In rev-vdW-DF2, 29 differences between them of over 0.2 eV (0.87 on average) were 58% off, and 86% had the right sign. So rev-vdW-DF2 missed our pass mark (0.2 eV and 25%, with differences under 50% off and 85% right in sign). RPBE met it. Trends between faces are barely tested. No measured case had a halogen, a precursor or a large ligand, or was on Mo or a silicide.", "A random 162 steps were searched again on PET-MAD alone, about three times as hard and from another seed. In rev-vdW-DF2 its top was over 0.1 eV lower (about 14% of a typical barrier) in 24, and that much higher in 11. Only 10 of the lower ones were converged saddles that lead to the products, and those were at most 0.5 eV lower.", "As a test of the program alone, VASP made r²SCAN+rVV10 single points on the same structures for 1099 steps of smaller fragments without spin. Its barriers differed from our DFT code's by a mean 0.004 eV (0.6% of their mean size), and by at most 0.03."], "outcome": "The top is a saddle that was converged on DFT's forces, with a negative curvature along its mode. DFT relaxations from its two sides gave the structures before and after it. Those could stop at 0.05 eV/Å, so either may be a shelf and no true minimum.", "top_above_the_reactants_eV": {"rev-vdW-DF2": 1.49, "r²SCAN+rVV10": 1.6, "optB88-vdW": 1.54, "RPBE": 1.49, "range": "0.11 eV, 7% of their mean size (0.11 eV without RPBE)"}, "reaction_energy_eV": {"rev-vdW-DF2": 0.48, "r²SCAN+rVV10": 0.53, "optB88-vdW": 0.48, "RPBE": 0.44, "range": "0.09 eV, 19% of their mean size (0.05 eV without RPBE)", "signs": "agree"}, "rates": {"about": "By transition-state theory, at kT/h over the highest in free energy of the top and the two sides, with no tunnelling, diffusion or count of equivalent paths. Where two fragments meet, a constant is per site, and is to be multiplied by both coverages. The adsorbate's atoms vibrate harmonically on a rigid slab, with imaginary modes and those under 50 cm⁻¹ raised to that, which understates the entropy of what is loosely bound.", "°C": [200, 300, 400], "forward": {"rev-vdW-DF2_zero_point_change_to_the_top_eV": -0.13, "rev-vdW-DF2_prefactor_over_the_top_at_300_°C_per_s": "1.2e+13", "log10_rate_constant_per_s": {"rev-vdW-DF2": [-1.5, 1.1, 3.0], "r²SCAN+rVV10": [-2.7, 0.2, 2.1], "optB88-vdW": [-2.0, 0.7, 2.6], "RPBE": [-1.5, 1.1, 2.9], "range": [1.2, 0.9, 0.9], "range_without_RPBE": [1.2, 0.9, 0.9]}}, "backward": {"rev-vdW-DF2_zero_point_change_to_the_top_eV": -0.13, "rev-vdW-DF2_prefactor_over_the_top_at_300_°C_per_s": "4.4e+12", "log10_rate_constant_per_s": {"rev-vdW-DF2": [3.3, 4.9, 6.1], "r²SCAN+rVV10": [2.6, 4.4, 5.6], "optB88-vdW": [2.8, 4.5, 5.7], "RPBE": [2.7, 4.5, 5.7], "range": [0.7, 0.5, 0.5], "range_without_RPBE": [0.7, 0.5, 0.5]}}}, "in_rev-vdW-DF2": {"apart": {"CHCHCHC*": "C to 3 Ru (×2); C to 1 Ru (×2)", "O*": "O to 3 Ru", "CCHCHC*": "C to 3 Ru (×2); C to 1 Ru (×2)", "OH*": "O to 3 Ru"}, "along_the_path": {"before": {"eV_against_the_top_on_the_structures_mesh": -1.24, "parting_C6–H7_Å": 1.11, "forming_H7–O8_Å": 2.38, "bonded": "C to 3 Ru (×2); C to 1 Ru (×2); O to 3 Ru"}, "top": {"eV_against_the_top_on_the_structures_mesh": 0.0, "parting_C6–H7_Å": 1.57, "forming_H7–O8_Å": 1.31, "bonded": "C to 3 Ru (×2); C to 1 Ru (×2); H to 1 Ru; O to 3 Ru"}, "after": {"eV_against_the_top_on_the_structures_mesh": -0.89, "parting_C6–H7_Å": 3.16, "forming_H7–O8_Å": 0.97, "bonded": "C to 3 Ru (×2); C to 1 Ru (×2); O to 3 Ru"}}, "at_the_top": {"bonds_to_the_slab_Å": {"C1–Ru(s)": [2.0, 2.03, 2.09], "C2–Ru(s)": [2.31], "C4–Ru(s)": [2.36], "C6–Ru(s)": [2.06, 2.08, 2.12], "H7–Ru(s)": [1.86], "O8–Ru(s)": [2.05, 2.13, 2.17]}, "own_bonds_Å": {"C1–C2": 1.43, "C2–H3": 1.09, "C2–C4": 1.47, "C4–H5": 1.09, "C4–C6": 1.43}, "bader_charge_e": -1.62, "bader_charges_e": {"C1": -0.5, "C2": -0.07, "H3": 0.06, "C4": -0.06, "H5": 0.06, "C6": -0.56, "H7": 0.36, "O8": -0.92}, "work_function_eV": {"clean": 5.3, "with_it": 4.91}, "d_band_centre_of_the_bonded_atoms_when_clean_eV": -1.46, "largest_move_of_a_slab_atom_Å": 0.13, "wavenumbers_cm-1": "1600i 219 227 294 300 355 367 423 438 487 498 513 729 752 820 833 969 1121 1165 1258 1335 1470 3042 3056", "structure_Å": "C1 0.00 0.00 1.30; C2 -1.13 -0.02 2.18; H3 -1.29 -0.80 2.94; C4 -1.89 1.23 2.22; H5 -2.65 1.38 2.99; C6 -1.37 2.28 1.41; H7 -2.05 3.64 1.78; O8 -2.84 4.62 1.43; Ru(s) 1.38 -0.85 0.12; Ru(s) 0.03 1.60 0.06; Ru(s) -1.43 -0.84 0.04; Ru(s) -2.77 1.47 0.05; Ru(s) -1.32 3.87 0.07; Ru(s) -2.73 6.27 0.08; Ru(s) -4.16 3.86 0.06"}}, "run_times": ["a search for a fragment's poses with the learned potential PET-MAD (71 atoms): 184 s on 16 vCPUs (AMD EPYC).", "a search for a step's saddles with the learned potential PET-MAD (72 atoms): 884 s on 16 vCPUs (AMD EPYC).", "rev-vdW-DF2 search for a saddle and its ends in our DFT code, with the learned potential PET-MAD choosing the steps (72 atoms): 381 s on 16 vCPUs (AMD EPYC).", "rev-vdW-DF2 relaxation of a slab in our DFT code (64 atoms): 29 s on 16 vCPUs (AMD EPYC).", "rev-vdW-DF2 single point on a slab in our DFT code, with a search for lower electronic states, 3 runs (64 to 72 atoms): 16 to 310 s each on 16 vCPUs (AMD EPYC).", "r²SCAN+rVV10 single point on a slab in our DFT code, with a search for lower electronic states, 2 runs (64 to 72 atoms): 128 to 130 s each on 16 vCPUs (AMD EPYC).", "optB88-vdW single point on a slab in our DFT code, with a search for lower electronic states, 2 runs (64 to 72 atoms): 32 to 43 s each on 16 vCPUs (AMD EPYC).", "RPBE single point on a slab in our DFT code, with a search for lower electronic states, 2 runs (64 to 72 atoms): 24 to 28 s each on 16 vCPUs (AMD EPYC).", "searches for saddles and their ends with a learned potential, and not DFT (72 atoms): 17 s on one shared H100.", "rev-vdW-DF2 force constants of an adsorbate by finite differences in our DFT code, 2 runs (72 atoms): 228 to 263 s each on 16 vCPUs (AMD EPYC)."]}